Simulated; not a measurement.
{"formula": "Dy3InS6", "space_group": "Pnnm", "property": "surface energy and band edges", "of": {"face": "(0 1 0)", "termination": "half a plane of In, with S at 0.34 Å beneath it as cut"}, "method": {"name": "r²SCAN on a slab, with HSE06 for the band edges that are marked so", "program": "our DFT code", "known_error": "In our tests on ten faces, ionisation energies were on average 0.4 eV off in HSE06 and 0.8 in r²SCAN, and up to 1.1 and 1.7 too low (MgO), and seven faces' affinities 0.3 and 0.4 eV off on average, and up to 0.9 and 1.2; the surface energy is untested."}, "notes": ["The band edges are the crystal's own, and leave out the face's states in the gap.", "The cut leaves half of one plane on each side, and a face that ends in a whole plane can have very different values.", "The cut breaks 11.6 In–S (2.45 to 2.72 Å) and 7.7 Dy–S (2.95 Å) bonds per nm², for the two new faces together.", "The band edges leave out the 4f levels of Dy, which may really lie in the gap and set the ionisation energy or the affinity.", "The slab is bare and stoichiometric. A learned potential (PET-OMat) chose its cut and starting positions, from which r²SCAN relaxed it, with its middle held. A reconstruction may have been missed.", "The remaining notes are on the crystal's structure and ground state.", "Dy is calculated as trivalent, with its 4f electrons held in the core, so their moment and levels are left out. Its PAW file is pslibrary's, regenerated with an added f projector that was set by agreement with VASP.", "The gap in r²SCAN is typically 20 to 30% too narrow, by our tests."], "caution": "Some of these results are doubtful; see the notes after them.", "values": {"surface_energy_J_per_m2": 0.85, "ionisation_energy_eV": 6.38, "electron_affinity_eV": 5.05, "ionisation_energy_hse06_eV": 6.7, "electron_affinity_hse06_eV": 4.91, "gap_at_face_eV": 0.87, "filled_surface_states_above_valence_top_eV": 0.46, "tensile_surface_stress_averaged_over_directions_N_per_m": -0.5, "outer_atoms_move_out_from_slab_middle_A": {"In": {"least": -1.11, "greatest": -0.56}}}, "structure": {"cell": {"a": 13.472, "b": 16.448, "c": 3.837}, "sites": [["Dy", "4g", 0.249, 0.107, 0], ["Dy", "4g", 0.3105, 0.854, 0], ["Dy", "4g", 0.4609, 0.2757, 0], ["In", "2a", 0, 0, 0], ["In", "2c", 0, 0.5, 0], ["S", "4g", 0.1125, 0.2538, 0], ["S", "4g", 0.1117, 0.8823, 0], ["S", "4g", 0.1821, 0.713, 0], ["S", "4g", 0.1922, 0.4794, 0], ["S", "4g", 0.4038, 0.5865, 0], ["S", "4g", 0.48, 0.1049, 0]], "relaxed_in": "r²SCAN", "starting_structure": "a calculated one from the Materials Project", "slab": {"atoms": 160, "thickness_A": 32.9, "surface_cell": {"a": 7.67, "b": 13.47, "gamma": 90.0}}}, "ground_state": {"method": "r²SCAN", "program": "our DFT code", "energy_above_hull_meV_per_atom": 5, "magnetic_order_without_4f_moments": "none"}, "notes_on_the_results": {"notes": ["Relaxing forms new In–S bonds of 2.86 Å in place of severed ones.", "It moves S atoms by up to 1.5 Å, so the values are of a face that has rearranged, and may no longer end as it was cut.", "Another cut of this face gives 0.94 J/m².", "The remaining notes are on the crystal's structure and ground state.", "The crystal's relaxation began in space group P2_12_12 with 40 atoms in the primitive cell, and ended within 0.03 Å of the higher symmetry of space group Pnnm."]}, "run_times": {"this_property": ["The learned potential PET-OMat, first guess at the structure, which DFT may not use (40 atoms): 11 s on 4 vCPUs (AMD EPYC).", "The learned potential PET-OMat, screening and relaxations of candidate slabs, 4 runs: from 3.8 min (at most 200 atoms, 1 face) to 10 min (at most 128 atoms, 10 faces) on 16 vCPUs (AMD EPYC), summing to 24 min.", "Our DFT code, r²SCAN relaxation in a fixed cell, 8 runs (cell with vacuum): from 41 s (40 atoms, 10 k-points, 5 steps) to 6.8 min (160 atoms, 6 k-points, 8 steps) on 16 vCPUs, summing to 16 min.", "Our DFT code, r²SCAN single point, 22 runs: from 16 s (40 atoms, 12 k-points, cell with vacuum) to 9.4 min (80 atoms, 45 k-points, cell with vacuum) on 16 vCPUs, summing to 36 min.", "Our DFT code, r²SCAN single point, 2 runs (40 atoms): 25 s (18 k-points) and 27 s (4 k-points, cell with vacuum) on 4 vCPUs (AMD EPYC).", "Our DFT code, r²SCAN single point (160 atoms, 24 k-points, cell with vacuum): 7.0 min on 32 vCPUs (AMD EPYC).", "Our DFT code, r²SCAN single point with band energies, 5 runs: from 15 s (40 atoms, 24 k-points, bands at 1 k-point) to 7.8 min (160 atoms, 8 k-points, bands at 11 k-points, cell with vacuum) on 16 vCPUs (AMD EPYC), summing to 19 min.", "Our DFT code, r²SCAN single point with band energies (40 atoms, 10 k-points, bands at 1 k-point): 26 s on 4 vCPUs (AMD EPYC).", "Our DFT code, HSE06 single point with band energies (40 atoms, 10 k-points, bands at 2 k-points): 5.6 min on 32 vCPUs (AMD EPYC).", "Our DFT code, HSE06 single point, 2 runs (40 atoms, cell with vacuum): 12 min (4 k-points) and 31 min (10 k-points) on 16 vCPUs (AMD EPYC).", "Our DFT code, HSE06 single point, 2 runs (80 atoms, cell with vacuum): 28 min (3 k-points) and 77 min (6 k-points) on 32 vCPUs (AMD EPYC).", "Together these used 99 vCPU-hours.", "These runs were for 5 cuts of its faces together."]}}